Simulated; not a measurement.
{"formula": "PbSbO2I", "space_group": "Cmcm", "property": "refractive index and optical absorption", "method": {"name": "r²SCAN by independent particles, moved to HSE06's gap, without excitons, local fields, phonons or spin–orbit coupling", "program": "dft", "known_error": "In our tests on 54 crystals with direct gaps over 1.2 eV, it missed the refractive index measured below the gap by 3% on average, while Abbe numbers were about a quarter too high, and absorption near the edge was often only half the measured."}, "notes": ["If p, d or f levels of Pb, Sb and I form a band edge, spin–orbit coupling mixes them, which can brighten a weak or forbidden transition, though not one that parity forbids, and can shrink the spread between polarisations.", "The onsets share the error of HSE06's gap. In our tests on ten halides of Tl or Pb, HSE06 without spin–orbit coupling missed the measured gap by 0.3 eV on average, either way.", "In our tests on five halides of Tl or Pb, HSE06's gap with the coupling was 0.4 to 1.0 eV narrower than the measured one.", "The remaining notes are on the crystal's structure and ground state.", "The gap in r²SCAN is typically 20 to 30% too narrow, by our tests.", "With spin–orbit coupling a gap in r²SCAN is usually too narrow, so it needn't be nearer the real one than the gap without."], "caution": "Some of these results are doubtful; see the notes after them.", "structure": {"cell": {"a": 5.803, "b": 13.757, "c": 5.566}, "sites": [["Pb", "4c", 0, 0.1014, 0.25], ["Sb", "4c", 0, 0.4305, 0.25], ["O", "8e", 0.2787, 0, 0], ["I", "4c", 0, 0.7562, 0.25]], "relaxed_in": "r²SCAN", "starting_structure": "a calculated one from the Open Quantum Materials Database"}, "values": {"refractive_index_at_long_wavelengths": 2.46, "electronic_permittivity": 6.04, "refractive_index_at_589_nm": 2.61, "refractive_index_at_589_nm_by_polarisation": {"along a": 2.62, "along b": 2.52, "along c": 2.68}, "birefringence_at_long_wavelengths": 0.141, "birefringence_at_589_nm": 0.165, "abbe_number": null, "onset_of_direct_absorption_at_1_per_μm_eV": 3.18, "onset_above_band_gap_eV": 0.64, "onset_of_direct_absorption_at_10_per_μm_eV": 3.73, "direct_absorption_at_589_nm_per_μm": 0, "efficiency_of_an_ideal_solar_cell_0.5_μm_thick_by_direct_absorption_percent": 3.0}, "ground_state": {"method": "r²SCAN", "program": "dft", "energy_above_hull_meV_per_atom": 0, "magnetic_order": "none"}, "notes_on_the_results": {"notes": ["Every transition is moved up by 0.44 eV, which makes the least direct gap 2.77 eV, as in HSE06. The band gap in HSE06 is 2.54 eV, and without phonons nothing is absorbed between the two.", "The transition across r²SCAN's least direct gap, at Γ, is forbidden or nearly so: its Kane energy 2|p|²/m is under 0.01 eV. The first transition at that point whose mean Kane energy is 1 eV or more lies 0.58 eV higher.", "Direct absorption that is under 1 per μm, but can still matter in a thick piece, begins at the least direct gap of 2.77 eV.", "Some polarisation reaches 1 per μm at 2.97 eV, and at 3.33 eV all of them do, a spread of 0.36 eV. By axis, it is first reached at 3.33 eV along a, 2.97 eV along b and 3.26 eV along c.", "Up to 10 eV, the mean ε₂, smoothed by 0.1 eV, has a peak of 13 at 5.7 eV.", "The mean index rises by 0.1271 from 656 to 486 nm, for an Abbe number of 12.7, which doesn't count, since with phonons the crystal would absorb some of that light across its indirect gap.", "Sunlight (AM1.5G) offers 5.7 mA/cm² above the band gap of 2.54 eV, of which a film 500 nm thick on a mirror, with no reflection at its front, absorbs 1.5 by direct transitions. With only the radiative loss of a perfect absorber with that gap, a film's efficiency would be 3.0%.", "Spin–orbit coupling, which is left out, narrows the least direct gap by 0.20 eV, and may move the onsets by as much."]}, "run_times": {"this_property": ["HSE06 single point with band energies (10 atoms, 48 k-points, bands at 5 k-points): 21 s on 16 vCPUs (Intel Xeon).", "r²SCAN single point with independent-particle optics (10 atoms, 72 k-points, 36-point k-mesh for the optics, 101 bands, k·p interpolation between the k-points): 99 s on 4 vCPUs (Intel Xeon).", "r²SCAN single point with independent-particle optics (10 atoms, 72 k-points, 1 k-point for the optics, 18 empty bands): 22 s on 4 vCPUs (Intel Xeon).", "Together these used 14 vCPU-minutes."]}}